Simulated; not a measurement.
{"formula": "Sc6RhPd2", "space_group": "Immm", "property": "Bader charges", "method": {"name": "r²SCAN, with Bader's analysis of the density", "program": "our DFT code", "known_error": "In our tests on over 100 crystals, our DFT code's and VASP's mean charges of an element differed by 0.01 e in the median, and by about 0.3 e at most, in perchlorates, where our DFT code's match a calculation with all the electrons."}, "notes": ["Sites are numbered by element in the order of the structure's list, and are given only where an element's atoms differ by 0.05 e or more.", "A Bader charge is not an oxidation state: in a salt it's usually smaller, and in an alloy it also counts how the atoms share the space.", "Our own script averages the atoms' charges, and gives any maximum of the density on a bond between two like atoms of a non-metal or metalloid to those atoms.", "Electrons between the atoms, as in an electride, count as an atom's unless the density has a maximum there."], "caution": "The crystal's structure or ground state is in some doubt; see the notes after the results.", "values": {"mean_charges_e": {"Sc": 1.18, "Rh": -3.06, "Pd": -2.0}, "charges_of_unlike_sites_e": {"Sc1": 1.24, "Sc2": 1.26, "Sc3": 1.03, "Rh1": -2.72, "Rh2": -3.4, "Pd1": -1.92, "Pd2": -2.07}, "mean_basin_volumes_Å3": {"Sc": 14.8, "Rh": 36.8, "Pd": 27.8}}, "structure": {"cell": {"a": 8.732, "b": 9.027, "c": 9.185}, "sites": [["Sc", "8l", 0, 0.3313, 0.2836], ["Sc", "8m", 0.1754, 0, 0.2627], ["Sc", "8n", 0.1878, 0.2576, 0], ["Rh", "2a", 0, 0, 0], ["Rh", "2d", 0.5, 0, 0.5], ["Pd", "4e", 0.3432, 0, 0], ["Pd", "4h", 0, 0.1418, 0.5]], "relaxed_in": "r²SCAN", "starting_structure": "a calculated one from the Alexandria database"}, "ground_state": {"method": "r²SCAN", "program": "our DFT code", "energy_above_hull_meV_per_atom": 65, "magnetic_order": "ferromagnetic", "kind_of_order_is_decided_in_this_method": false}, "notes_on_the_results": {"notes": ["The remaining notes are on the crystal's structure and ground state.", "The magnetic order is undecided, since the lowest states are too close to rank with confidence. DFT often gives a metal weak moments that the real one lacks, so this one's may not be real."]}, "run_times": {"this_property": ["Our DFT code, r²SCAN single point with Bader charges (18 atoms, 256 k-points, spin-polarised): 72 s on 16 vCPUs (AMD EPYC)."]}}